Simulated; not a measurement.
{"formula": "CsRbAu2", "space_group": "Amm2", "property": "electric field gradients and quadrupole couplings", "method": {"name": "r²SCAN", "program": "dft", "known_error": "These runs use's own PAW data, which differ from the ground state's."}, "notes": ["The gradients are for atoms at rest. Vzz is the tensor's principal value of largest size. A coupling is the size of eQVzz/h, for the isotope's tabulated quadrupole moment Q (Stone, IAEA, INDC(NDS)-0833, 2021). A site's number counts its element's sites in the structure's order.", "Spin–orbit coupling is left out, which can move the gradients at and beside Au. In our tests it moved some heavy elements' by next to nothing, and Bi's in Bi₂Se₃ by over half.", "The remaining notes are on the crystal's structure and ground state.", "In an intermetallic compound, boride, carbide or silicide of a transition metal, the gap in r²SCAN can be too wide as well as too narrow."], "values": {"sites": {"Cs": {"Vzz_1e21_V_per_m2": -3.41, "asymmetry": 0.63, "isotope": "133Cs", "quadrupole_coupling_size_MHz": 0.283, "highest_NQR_line_MHz": 0.058}, "Rb": {"Vzz_1e21_V_per_m2": -2.37, "asymmetry": 0.04, "isotope": "87Rb", "quadrupole_coupling_size_MHz": 7.64, "highest_NQR_line_MHz": 3.82}, "Au1": {"Vzz_1e21_V_per_m2": 18.6, "asymmetry": 0.67, "Vzz_axis": "along b", "isotope": "197Au", "quadrupole_coupling_size_MHz": 246, "highest_NQR_line_MHz": 132}, "Au2": {"Vzz_1e21_V_per_m2": 19.2, "asymmetry": 0.49, "Vzz_axis": "along b", "isotope": "197Au", "quadrupole_coupling_size_MHz": 254, "highest_NQR_line_MHz": 132}}}, "structure": {"cell": {"a": 4.937, "b": 4.934, "c": 12.546}, "sites": [["Cs", "2a", 0, 0, 0], ["Rb", "2b", 0.5, 0, 0.2812], ["Au", "2a", 0, 0, 0.7072], ["Au", "2b", 0.5, 0, 0.5826]], "relaxed_in": "r²SCAN", "starting_structure": "a calculated one from the Alexandria database"}, "ground_state": {"method": "r²SCAN", "program": "dft", "energy_above_hull_meV_per_atom": 6, "magnetic_order": "none"}, "notes_on_the_results": {"notes": ["By Löwdin's projections in the DFT code, Au1's d orbitals hold 9.86 electrons, and dxy + dx²−y² − (dxz + dyz)/2 − dz² is −0.01, with z along the axis of Vzz; Au2's d orbitals hold 9.84 electrons, and dxy + dx²−y² − (dxz + dyz)/2 − dz² is 0.00, with z along the axis of Vzz. These counts move charge from anions to cations, so they compare only between sites with like neighbours, and to about 0.03 electron. A positive imbalance makes Vzz more positive, but uneven p orbitals, which aren't counted, often outweigh it.", "The gradient at Au1 and Au2 is less sure than the known error says. Those of linear gold(I) were 11 to 38% too small, and those of square-planar gold(III) up to 1.9 mm/s off, most of all where the measured one is near zero."]}, "run_times": {"this_property": ["r²SCAN single point with electric field gradients (4 atoms, 270 k-points): 26 s on 4 vCPUs (Intel Xeon).", "r²SCAN single point (4 atoms, 270 k-points): 26 s on 4 vCPUs (Intel Xeon).", "Together these used 3.5 vCPU-minutes."]}}